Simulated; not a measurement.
{"reaction": "[Ni(H₂O)₆]²⁺ + C₂H₇NO ⇌ [Ni(C₂H₇NO)(H₂O)₄]²⁺ + 2 H₂O", "what": "Binding of C₂H₇NO, to give Ni(II) with 1 × ethanolamine, at a net charge of +2", "ligand": {"name": "ethanolamine", "as_a_neutral_molecule": "C₂H₇NO", "SMILES_without_its_movable_protons,_and_with_its_donors_numbered": "[NH2:1]CC[O-:2]"}, "about": "An equilibrium in water at 25 °C and infinite dilution, of the sort that decides what wet etches, cleans and polishes dissolve and keep in solution. A complex here has one central atom, and is given in its lowest form found, with whatever number of bound waters that has. Ions and ligands are crossed to fill series, so many of these species would really precipitate, polymerise or react further, or form too slowly to be seen, and none of that is considered.", "series": ["Binding of C₂H₇NO, to give M(II) with 1 × ethanolamine, at a net charge of +2", "Binding of L, with a charge of 0, to give Ni(II) with 1 × L, at a net charge of +2", "Binding of C₂H₇NO, to give Ni(II) with n × ethanolamine, at a net charge of +2"], "method": {"solvent": "There are two models of the water, both inside a continuum. The fuller one gives each solute 12 explicit outer waters, beyond any that are bound to its centre. The other has no outer waters. The continuum has no hydrogen bonds, and hydrates small or highly charged ions too weakly, so without outer waters a reaction that neutralises charge is often too favourable by many powers of ten.", "structures": "The learned potential OrbMol-v2, with a cheap continuum and corrections from DFT, searched the number of bound waters, the donors, the protons' places, the shape and the conformation. The lowest forms were then relaxed in B3LYP-D4 by PySCF, in C-PCM water with SMD's radii, with def2-SVP on H to F, def2-TZVP on heavier atoms (less the main groups' f functions), and diffuse functions on N, chalcogens and halogens. They were ranked by their free energy in ωB97M-V, the main method, less 8 kJ/mol for each bound water, which is our estimate of its gain from outer waters. The lowest was given outer waters, as were any close second and any likely form with one or two more bound waters, which may last only among outer ones. The lowest of those was then taken, by that method and the potential's vibrations, or by DFT's own where those were in doubt. It's used in every method. The model with no outer waters uses the form from which that cluster was begun, which needn't be its own lowest. Except under its clusters, a species is described below as it is with no outer waters.", "outer_waters": "The learned potential searched about 250 arrangements of the outer waters on that form, and B3LYP-D4 relaxed the whole of the likeliest cluster in which the solute keeps its protons and ligands. Its vibrations are from one-sided differences of DFT's forces, less the potential's estimate of their anharmonic error. A solute X has the chemical potential of X(H₂O)₁₂, less that of (H₂O)₁₂ at a twelfth of the liquid's concentration. One minimum so stands for the liquid's many arrangements. Bound waters may come off as it relaxes, which leaves more than 12 outer ones, and those further ones are subtracted at water's own chemical potential. The solute's conformation isn't searched again among the waters, so it may keep an inner hydrogen bond that they would really open. A free ligand, or an ion with only water's ligands, usually has the mean of two or three independent searches. Any CCSD(T) value with outer waters is ωB97M-V's, plus what CCSD(T) changes in the reaction without them, in which each proton is for this counted as H₃O⁺ less H₂O. There is none if a species has another form among the waters.", "free_energies": "All methods share the terms for nuclear motion: a rigid rotor with B3LYP-D4's unscaled harmonic vibrations, from differences of its forces, with Grimme's free-rotor entropy for modes under about 100 cm⁻¹. Small imaginary wavenumbers, which waters' nearly free turns often give, count as real. The terms include the spin's multiplicity and the symmetry number, which for a complex and its clusters is that of its donors on the nearest ideal polyhedron, halved if it's chiral and its ligand isn't. A linear complex has the whole molecule's, if that is larger. Other forms, conformers and orbital degeneracy aren't counted. Solutes are at 1 mol/L, and water is the pure liquid.", "energies": "Final energies are single points by PySCF, in the def2-TZVPD basis with density fitting, in SMD's continuum of water at 25 °C, with SMD18's radii for Br and I and at least 2 Å for each metal. Elements past Kr have def2's scalar-relativistic core potentials, and there is no other relativity, no spin–orbit coupling and no counterpoise correction. The second continuum is C-PCM, with 1.2 times the van der Waals radii (1.32 Å for H, and at least 2.4 Å for metals) and no surface tensions. The values in a vacuum are on the same structures. There most ions with two or more negative charges don't bind their last electrons, which only the basis holds in. Open shells are unrestricted. Several fillings of the centre's open shell were tried where its levels lie close. ", "water": "With outer waters, a water molecule's chemical potential is the step from (H₂O)₁₂ to (H₂O)₁₃, by the means of about 16 searches of each. Without them, it's that of one molecule in the continuum, at 55.34 mol/L.", "properties": "Charges, spins and Wiberg's bond orders are of ωB97M-V's orbitals in SMD, in intrinsic atomic orbitals that are built on the free atoms' Hartree–Fock orbitals. The frontier levels are that calculation's too, where the lowest empty one is often a diffuse state, and the dipole is about the centre of mass.", "tests": "Of 464 species that were searched again with twice the starts, 13 came out over 14 kJ/mol lower with outer waters, which is 2.5 powers of ten in a constant, and 13 as much higher. The largest fall was 25 kJ/mol. Of 925 searches of outer waters on ions that had several, 1 ended over 25 kJ/mol above their middle one, or the lower of two. Such a stray is left out, but wouldn't be noticed in a complex with a ligand, which nearly always has only one. In 189 reactions with no outer waters, ωB97M-V/def2-QZVPPD was 2.9 kJ/mol from the main method on average (4.2% of their free energies' mean size). In 189 reactions with no outer waters, ωB97M-V by Psi4 was 0.9 kJ/mol from the main method on average (1.3% of their free energies' mean size).", "runs": "The runs below include those on rival forms, whose warnings needn't apply to the forms that are used."}, "results": [{"model": "with 12 outer waters", "equation": "[Ni(H₂O)₆]²⁺ + C₂H₇NO ⇌ [Ni(C₂H₇NO)(H₂O)₄]²⁺ + 2 H₂O", "known_error": "Against 553 binding constants that were measured, or follow from measured constants, ωB97M-V's values with 12 outer waters were 2.5 powers of ten off on average (50% of their mean size), with a mean error of +1.8. The other methods' average misses were: PBE0-D3(BJ) 3.3, r²SCAN-D4 2.9, CCSD(T) 2.5 (on 131). Between like-charged cases that differ only in the ion or the ligand, the 2741 changes were off by 67% of their measured mean size, and 92% of the 1754 of a power of ten or more had the right sign. Within one oxidation state, the 2708 changes were off by 67% of their measured mean size, and 92% of the 1736 of a power of ten or more had the right sign. The check of ωB97M-V, whose marks were 2 powers of ten, 50% and 85%, was missed. For the 172 with a ligand that we class, like this one, as binding by two donors, the mean error was +2.3, with a standard deviation of 1.8. For the 78 with this case's charges, the mean error was +2.4, with a standard deviation of 1.8. For the 43 with this ion, the mean error was +3.4, with a standard deviation of 2.5. Too few have this ligand to give an error for those.", "scatter": "Independent searches of one solute's outer waters scatter by about 6 kJ/mol, which here is a standard deviation of about 1.3 in the value.", "log₁₀ K of binding": {"ωB97M-V": 6.8, "PBE0-D3(BJ)": 7.8, "r²SCAN-D4": 6.6}, "agreement": "The 3 methods agree in sign, and span 1.2, or 18% of ωB97M-V's value. They share the structures and the model of the water, whose errors aren't in that spread."}, {"model": "with no outer waters", "equation": "[Ni(H₂O)₆]²⁺ + C₂H₇NO ⇌ [Ni(C₂H₇NO)(H₂O)₄]²⁺ + 2 H₂O", "known_error": "Against 553 binding constants that were measured, or follow from measured constants, ωB97M-V's values with no outer waters were 9.3 powers of ten off on average (185% of their mean size), with a mean error of +9.3. The other methods' average misses were: PBE0-D3(BJ) 10.0, r²SCAN-D4 10.1, LC-ωPBE-D3(BJ) 10.4, CCSD(T) 9.1 (on 188). Between like-charged cases that differ only in the ion or the ligand, the 2741 changes were off by 121% of their measured mean size, and 93% of the 1754 of a power of ten or more had the right sign. Within one oxidation state, the 2708 changes were off by 120% of their measured mean size, and 93% of the 1736 of a power of ten or more had the right sign. The check of ωB97M-V, whose marks were 2 powers of ten, 50% and 85%, was missed. For the 172 with a ligand that we class, like this one, as binding by two donors, the mean error was +9.8, with a standard deviation of 4.6. For the 78 with this case's charges, the mean error was +4.3, with a standard deviation of 3.5. For the 43 with this ion, the mean error was +9.3, with a standard deviation of 5.4. Too few have this ligand to give an error for those.", "log₁₀ K of binding": {"ωB97M-V": 8.3, "PBE0-D3(BJ)": 8.8, "r²SCAN-D4": 8.5, "LC-ωPBE-D3(BJ)": 10.2}, "agreement": "The 4 methods agree in sign, and span 1.9, or 23% of ωB97M-V's value. They share the structures and the model of the water, whose errors aren't in that spread.", "in_another_continuum": {"ωB97M-V in C-PCM": 9.8}}], "free_energy's_parts_kJ_per_mol": {"ωB97M-V energy in a vacuum": -69.1, "ωB97M-V SMD solvation": 31.9, "B3LYP-D4 nuclear motion, with spin and symmetry": -10.0, "total with no outer waters": -47.3, "ωB97M-V change to the model with outer waters": 8.6, "total with 12 outer waters": -38.7}, "species": [{"species": "[Ni(H₂O)₆]²⁺", "spin": "triplet", "spins_tried": ["triplet"], "ωB97M-V_⟨S²⟩": 2.003, "coordination_number": 6, "shape": "octahedral", "bonds_to_the_centre": [{"donor": "H₂O", "B3LYP-D4_lengths_Å": [2.083, 2.084, 2.085, 2.086, 2.086, 2.088], "ωB97M-V_bond_orders": [0.17, 0.17, 0.17, 0.17, 0.17, 0.16]}], "ωB97M-V_charges_e": {"Ni": 1.42, "H₂O, on average": 0.1}, "ωB97M-V_spin_on_the_centre": 1.78, "most_positive_proton": {"on": "O", "ωB97M-V_charge_e": 0.436, "B3LYP-D4_bond_length_Å": 0.972}, "ωB97M-V_levels_eV": {"highest filled": -11.33, "lowest empty": 0.349}, "ωB97M-V_dipole_D": 3.65, "ωB97M-V_SMD_solvation_energy_kJ_per_mol": -916.6, "B3LYP-D4_zero_point_energy_kJ_per_mol": 390.5, "B3LYP-D4_symmetric_stretch_of_the_bonds_to_the_centre_cm⁻¹": 361, "symmetry_number": 24, "searched": {"relaxations by the learned potential": 264, "constitutions ranked by DFT": 7, "forms that DFT began to relax": 5}, "its_clusters_with_outer_waters": [{"hydrogen_bonds_given_to_the_outer_waters": 12, "hydrogen_bonds_taken_from_them": 6, "ωB97M-V_charge_on_them_e": 0.51, "B3LYP-D4_bonds_to_the_centre_Å": {"H₂O": [2.1, 2.103, 2.104, 2.112, 2.113, 2.114]}, "ωB97M-V_chemical_potential_less_that_with_no_outer_waters_kJ_per_mol": -19.2}, {"hydrogen_bonds_given_to_the_outer_waters": 12, "hydrogen_bonds_taken_from_them": 5, "ωB97M-V_charge_on_them_e": 0.55, "B3LYP-D4_bonds_to_the_centre_Å": {"H₂O": [2.098, 2.099, 2.101, 2.102, 2.119, 2.124]}, "ωB97M-V_chemical_potential_less_that_with_no_outer_waters_kJ_per_mol": -19.9}, {"hydrogen_bonds_given_to_the_outer_waters": 12, "hydrogen_bonds_taken_from_them": 5, "ωB97M-V_charge_on_them_e": 0.56, "B3LYP-D4_bonds_to_the_centre_Å": {"H₂O": [2.079, 2.094, 2.108, 2.108, 2.121, 2.14]}, "ωB97M-V_chemical_potential_less_that_with_no_outer_waters_kJ_per_mol": -19.3}]}, {"species": "C₂H₇NO", "spin": "singlet", "the_ligands'_movable_protons_are_on": {"alcohol O": 1}, "most_positive_proton": {"on": "O", "ωB97M-V_charge_e": 0.397, "B3LYP-D4_bond_length_Å": 0.97}, "ωB97M-V_most_negative_donor's_charge_e": -0.72, "ωB97M-V_levels_eV": {"highest filled": -9.259, "lowest empty": 1.244}, "ωB97M-V_dipole_D": 1.69, "ωB97M-V_SMD_solvation_energy_kJ_per_mol": -39.8, "B3LYP-D4_zero_point_energy_kJ_per_mol": 255.5, "symmetry_number": 1, "searched": {"relaxations by the learned potential": 132, "constitutions ranked by DFT": 2, "forms that DFT began to relax": 4}, "its_clusters_with_outer_waters": [{"hydrogen_bonds_given_to_the_outer_waters": 1, "hydrogen_bonds_taken_from_them": 3, "ωB97M-V_charge_on_them_e": -0.17, "ωB97M-V_chemical_potential_less_that_with_no_outer_waters_kJ_per_mol": 5.1}, {"hydrogen_bonds_given_to_the_outer_waters": 2, "hydrogen_bonds_taken_from_them": 3, "ωB97M-V_charge_on_them_e": -0.16, "ωB97M-V_chemical_potential_less_that_with_no_outer_waters_kJ_per_mol": 7.3}, {"hydrogen_bonds_given_to_the_outer_waters": 1, "hydrogen_bonds_taken_from_them": 2, "ωB97M-V_charge_on_them_e": -0.12, "ωB97M-V_chemical_potential_less_that_with_no_outer_waters_kJ_per_mol": 11.8}]}, {"species": "[Ni(C₂H₇NO)(H₂O)₄]²⁺", "spin": "triplet", "spins_tried": ["triplet"], "ωB97M-V_⟨S²⟩": 2.003, "coordination_number": 6, "shape": "octahedral", "opposite_each_other": ["H₂O and H₂O", "H₂O and alcohol OH of C₂H₇NO", "H₂O and amine N of C₂H₇NO"], "bonds_to_the_centre": [{"donor": "amine N of C₂H₇NO", "B3LYP-D4_lengths_Å": [2.071], "ωB97M-V_bond_orders": [0.25]}, {"donor": "alcohol OH of C₂H₇NO", "B3LYP-D4_lengths_Å": [2.103], "ωB97M-V_bond_orders": [0.16]}, {"donor": "H₂O", "B3LYP-D4_lengths_Å": [2.092, 2.099, 2.106, 2.108], "ωB97M-V_bond_orders": [0.16, 0.15, 0.16, 0.16]}], "ωB97M-V_charges_e": {"Ni": 1.38, "C₂H₇NO": 0.25, "H₂O, on average": 0.09}, "ωB97M-V_spin_on_the_centre": 1.76, "the_ligands'_movable_protons_are_on": {"alcohol O, bound to the centre": 1}, "most_positive_proton": {"on": "O", "ωB97M-V_charge_e": 0.435, "B3LYP-D4_bond_length_Å": 0.971}, "ωB97M-V_levels_eV": {"highest filled": -10.187, "lowest empty": 0.456}, "ωB97M-V_dipole_D": 2.81, "ωB97M-V_SMD_solvation_energy_kJ_per_mol": -862.9, "B3LYP-D4_zero_point_energy_kJ_per_mol": 527.0, "symmetry_number": 1, "searched": {"relaxations by the learned potential": 528, "constitutions ranked by DFT": 47, "forms that DFT began to relax": 10}, "other_forms": [{"form": "[Ni(C₂H₇NO)(H₂O)₅]²⁺", "spin": "triplet", "shape": "octahedral", "donors": {"amine N of C₂H₇NO": 1, "H₂O": 5}, "the_ligands'_movable_protons_are_on": {"alcohol O": 1}, "free_energy_above_it_with_no_outer_waters_kJ_per_mol": {"ωB97M-V": 19.6, "PBE0-D3(BJ)": 17.4, "r²SCAN-D4": 16.0, "LC-ωPBE-D3(BJ)": 24.1}}], "B3LYP-D4_harmonic_wavenumbers_cm⁻¹": "45i 88 88 98 107 114 124 131 138 150 158 167 191 237 268 276 305 331 342 353 424 441 455 467 474 481 543 584 588 608 621 645 872 894 998 1020 1072 1087 1175 1224 1288 1319 1388 1439 1453 1473 1576 1580 1586 1587 1588 3052 3065 3119 3128 3478 3551 3748 3748 3750 3753 3770 3821 3822 3823 3828", "B3LYP-D4_atoms_Å": "Ni 0.000 0.000 0.000; N 1.692 -0.907 0.777; C 1.616 -2.354 0.474; C 0.199 -2.840 0.698; O -0.661 -1.994 -0.098; H 1.726 -0.758 1.789; H 2.556 -0.511 0.399; H 2.311 -2.941 1.095; H 1.896 -2.495 -0.580; H 0.087 -3.886 0.379; H -0.087 -2.751 1.759; O 0.717 1.960 0.152; O -0.914 0.225 1.886; O 0.691 -0.147 -1.984; O -1.775 0.773 -0.812; H -2.003 0.408 -1.683; H -0.873 -0.567 2.446; H 0.798 -1.069 -2.272; H 1.682 2.052 0.095; H -1.592 -2.143 0.135; H -2.559 0.631 -0.258; H -0.517 0.934 2.418; H 0.361 2.557 -0.526; H 1.558 0.266 -2.133", "forms_compared_with_outer_waters": {"about": "Each is from its own search, and as DFT left it. Their free energies are by ωB97M-V and the learned potential's vibrations, and are unsure by about 10 kJ/mol. ", "forms": [{"form": "[Ni(C₂H₇NO)(H₂O)₄]²⁺", "spin": "triplet", "shape": "octahedral", "donors": {"amine N of C₂H₇NO": 1, "alcohol OH of C₂H₇NO": 1, "H₂O": 4}, "the_ligands'_movable_protons_are_on": {"alcohol O, bound to the centre": 1}, "free_energy_kJ_per_mol": 0}, {"form": "[Ni(C₂H₇NO)(H₂O)₅]²⁺", "spin": "triplet", "shape": "octahedral", "donors": {"amine N of C₂H₇NO": 1, "H₂O": 5}, "the_ligands'_movable_protons_are_on": {"alcohol O": 1}, "free_energy_kJ_per_mol": 23}]}, "its_clusters_with_outer_waters": [{"hydrogen_bonds_given_to_the_outer_waters": 9, "hydrogen_bonds_taken_from_them": 4, "ωB97M-V_charge_on_them_e": 0.46, "B3LYP-D4_bonds_to_the_centre_Å": {"amine N of C₂H₇NO": [2.075], "alcohol OH of C₂H₇NO": [2.143], "H₂O": [2.102, 2.114, 2.115, 2.13]}, "ωB97M-V_chemical_potential_less_that_with_no_outer_waters_kJ_per_mol": -20.9}], "the_first_cluster's_B3LYP-D4_atoms_Å": "Ni 0.000 0.000 0.000; N 1.755 -0.867 0.690; C 1.718 -2.301 0.342; C 0.353 -2.865 0.683; O -0.644 -2.043 0.043; H 1.831 -0.746 1.703; H 2.583 -0.425 0.288; H 2.495 -2.875 0.871; H 1.904 -2.392 -0.738; H 0.264 -3.902 0.327; H 0.187 -2.847 1.770; O 0.810 1.951 0.074; O -0.786 0.287 1.958; O 0.590 -0.155 -2.011; O -1.836 0.703 -0.779; H -2.179 0.216 -1.577; H -0.826 -0.495 2.568; H 0.242 -0.978 -2.417; H 1.762 2.001 -0.203; H -1.528 -2.165 0.502; H -2.560 0.672 -0.112; H -0.299 0.999 2.434; H 0.293 2.561 -0.509; H 1.573 -0.177 -2.145; O -3.454 0.420 1.396; H -2.582 0.548 1.837; H -4.073 1.040 1.810; O -4.621 -4.245 0.483; H -5.393 -4.389 1.053; H -4.997 -4.057 -0.392; O -1.253 -1.882 3.535; H -1.753 -1.619 4.322; H -1.930 -2.194 2.891; O 4.672 0.825 1.616; H 4.902 -0.090 1.395; H 4.031 0.757 2.370; O -0.819 -2.470 -2.638; H -0.612 -3.355 -2.973; H -0.811 -2.524 -1.653; O -2.812 -0.629 -2.906; H -2.711 -0.118 -3.723; H -2.158 -1.363 -2.975; O -0.985 3.220 -1.507; H -1.490 3.934 -1.090; H -1.485 2.394 -1.308; O 3.267 -0.049 -2.340; H 3.729 -0.821 -1.980; H 3.441 0.681 -1.696; O -2.909 -2.302 1.365; H -3.567 -2.970 1.053; H -3.348 -1.424 1.350; O 2.893 0.807 3.683; H 2.133 1.369 3.396; H 2.502 -0.052 3.905; O 0.812 2.335 2.756; H 0.864 2.429 1.773; H 0.538 3.195 3.107; O 3.451 1.952 -0.495; H 3.929 1.582 0.299; H 3.898 2.782 -0.720"}], "run_times": ["a search by a learned potential (OrbMol-v2, with a cheap continuum), with single points by B3LYP-D4 in C-PCM water in PySCF, 4 runs (3 to 27 atoms): 18 to 463 s each on 8 vCPUs (AMD EPYC, Intel Xeon).", "relaxation of the likeliest forms by B3LYP-D4 in C-PCM water, in PySCF (19 atoms): 481 s on 8 vCPUs (AMD EPYC).", "a search by a learned potential (OrbMol-v2, with a cheap continuum), with single points and forces by B3LYP-D4 in C-PCM water in PySCF, 3 runs (19 to 27 atoms): 189 to 848 s each on 8 vCPUs (AMD EPYC, Intel Xeon).", "relaxation of the likeliest forms by B3LYP-D4 in C-PCM water, in PySCF, 2 runs (3 to 11 atoms): 17 to 141 s each on 4 vCPUs (AMD EPYC, Intel Xeon).", "vibrations by B3LYP-D4 in C-PCM water, in PySCF, 2 runs (3 to 11 atoms): 5 to 93 s each on 4 vCPUs (AMD EPYC).", "def2-TZVPD single points in PySCF, in four functionals in SMD water, and in ωB97M-V also in C-PCM and a vacuum, 13 runs (3 to 27 atoms): 11 to 1,351 s each on 4 vCPUs (AMD EPYC, Intel Xeon).", "vibrations by B3LYP-D4 in C-PCM water, in PySCF, 3 runs (19 to 27 atoms): 258 to 980 s each on 16 vCPUs (AMD EPYC).", "a search of outer waters by a learned potential (OrbMol-v2, with a cheap continuum), 8 runs (47 to 63 atoms): 633 to 1,274 s each on 32 vCPUs (AMD EPYC, Intel Xeon).", "relaxation with outer waters by B3LYP-D4 in C-PCM water, in PySCF, 6 runs (47 to 55 atoms): 538 to 1,260 s each on 16 vCPUs (AMD EPYC, Intel Xeon).", "vibrations with outer waters by B3LYP-D4 in C-PCM water, in PySCF, 16 runs (47 to 60 atoms): 1,372 to 2,351 s each on 32 vCPUs (AMD EPYC, Intel Xeon).", "def2-TZVPD single points in PySCF, in three functionals in SMD water, 6 runs (47 to 55 atoms): 525 to 1,486 s each on 16 vCPUs (AMD EPYC, Intel Xeon).", "relaxation of the likeliest forms by B3LYP-D4 in C-PCM water, in PySCF, 2 runs (27 atoms): 452 to 812 s each on 16 vCPUs (AMD EPYC).", "relaxation with outer waters by B3LYP-D4 in C-PCM water, in PySCF, 2 runs (60 to 63 atoms): 1,030 to 1,079 s each on 32 vCPUs (AMD EPYC).", "def2-TZVPD single points in PySCF, in three functionals in SMD water, 2 runs (60 to 63 atoms): 1,261 to 1,368 s each on 32 vCPUs (AMD EPYC)."]}